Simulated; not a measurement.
{"formula": "La5BiS4", "space_group": "C2/m", "property": "orbital make-up of the electronic states", "method": {"name": "r²SCAN+rVV10, with Löwdin's projections of the states", "program": "our DFT code", "known_error": "In our tests on 61 crystals, our DFT code and VASP agreed within 0.05 eV on a centre and 1 point on a share nine times in ten, but another choice of orbitals often changes a share by 10 to 60% of itself, and typically moves a centre by 0.1 eV, or by 0.3 for an early metal's d and 0.7 for a metal's p."}, "notes": ["Our DFT code projects the states on free atoms' orbitals, made orthogonal by Löwdin's method, and our own script averages over energy, so counts and shares are approximate.", "A shell's centre is the mean energy of the middle 80% of its filled states, over all its element's atoms, and its marks are the means around their 10% and 90% points. Its count includes its share of the bonds, so a formally empty shell has one too.", "Energies are from the Fermi level, and states are counted down to −12 eV, or −17 for La 5d, Bi 6s, Bi 6p and S 3p. A shell may have gaps between its marks, so its centre is a mean and needn't be a level. Weight in a distant band can pull a mark far out, and the centre too.", "Densities of states are of both spins, and are converged to about 5%, except beside narrow peaks and in dips. Those at the Fermi level are averaged over about 0.1 eV, so beside a steep edge they take in its tail.", "The rest of the states lies in shells that aren't named, such as most elements' outer s, or in no orbital, as between the atoms. Most metals' empty p shells aren't projected on, so their neighbours' counts and shares take in part of that weight.", "The d shell of La is wide enough to take in part of the neighbours' states, so its weight in the filled states and at the Fermi level can be too high.", "The f shell of La is empty in the free atom, so its count is mixed in from other states, and its weight in the filled states and at the Fermi level depends much on the projection.", "These states are calculated without spin–orbit coupling, which would split Bi 6p."], "structure": {"cell": {"a": 14.065, "b": 4.266, "c": 10.443, "beta": 119.32}, "sites": [["La", "2a", 0, 0, 0], ["La", "4i", 0.2069, 0, 0.8176], ["La", "4i", 0.39, 0, 0.6125], ["Bi", "2c", 0, 0, 0.5], ["S", "4i", 0.2044, 0, 0.2924], ["S", "4i", 0.4062, 0, 0.1034]], "relaxed_in": "r²SCAN+rVV10", "starting_structure": "a calculated one from the Alexandria database"}, "values": {"filled_shells": {"La 5d": {"electrons_per_atom": 2.1, "centre_eV": null, "lower_mark_eV": null, "upper_mark_eV": -0.3}, "La 4f": {"electrons_per_atom": 0.2, "centre_eV": -2.28, "lower_mark_eV": -4.8, "upper_mark_eV": -0.1}, "Bi 6s": {"electrons_per_atom": 1.5, "centre_eV": -10.87, "lower_mark_eV": -11.0, "upper_mark_eV": -10.7}, "Bi 6p": {"electrons_per_atom": 3.6, "centre_eV": -2.31, "lower_mark_eV": -3.3, "upper_mark_eV": -1.6}, "S 3p": {"electrons_per_atom": 4.5, "centre_eV": -4.59, "lower_mark_eV": -5.3, "upper_mark_eV": -4.0}}, "states_at_the_fermi_level_per_eV_per_atom": 0.53, "mean_states_per_eV_per_atom_in_ranges_from_the_fermi_level": {"−1.5 to 0 eV": 0.28, "−0.3 to 0 eV": 0.43, "0 to 0.3 eV": 0.61, "0 to 1.5 eV": 0.97}, "shares_at_the_fermi_level_percent": {"La 5d": 71, "La 4f": 16, "S 3p": 4, "Bi 6p": 3, "the rest": 6}, "states_at_the_fermi_level_per_eV_per_atom_of_its_element": {"La 5d": 0.75, "La 4f": 0.17, "Bi 6s": 0.002, "Bi 6p": 0.14, "S 3p": 0.058}}, "ground_state": {"method": "r²SCAN+rVV10", "program": "our DFT code", "energy_above_hull_meV_per_atom": 59, "magnetic_order": "none"}, "notes_on_the_results": {"notes": ["Part of La 5d lies far down, among the s bands, which pull its lower mark down to −9.2 eV, and can pull its centre too, which comes out at −3.20 eV, so neither is given as a value.", "Within 1.5 eV of the Fermi level the density of states, per eV and atom and averaged over about 0.1 eV, is highest (3.26) at the upper end of that range. Within 1.5 eV of the Fermi level it is lowest (0.13) at the lower end of that range."]}, "run_times": {"this_property": ["Our DFT code, r²SCAN+rVV10 single point with density of states (10 atoms, 9×9×9 k-mesh, 17×17×17 k-mesh for the density of states): 1.7 min on 16 vCPUs (AMD EPYC)."]}}